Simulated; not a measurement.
{"formula": "CaCo3Si2", "space_group": "P6/mmm", "property": "surface energy and work function", "of": {"face": "(0 0 0 1)", "termination": "half a plane of CaSi2, with 3 Co at 1.76 Å beneath it as cut"}, "method": {"name": "r²SCAN on a slab", "program": "dft"}, "notes": ["The cut leaves half of one plane on each side, and a face that ends in a whole plane can have very different values.", "The cut breaks 25.9 Ca–Co (3.11 to 3.14 Å), 25.9 Co–Si (2.30 to 2.31 Å), 8.6 Ca–Si (2.97 Å) and 4.3 Ca–Ca (3.51 Å) bonds per nm², for the two new faces together.", "The slab is bare and stoichiometric. A learned potential (PET-OMat) chose its cut and starting positions, from which r²SCAN relaxed it, with its middle held.", "The remaining notes are on the crystal's structure and ground state.", "r²SCAN puts the magnetic metals Cr, Fe and Co too low in energy beside many of their compounds, so one that has been made can seem unstable, most of all where that element is among its competing phases.", "r²SCAN can give a metal moments that are too large, or that the real one lacks, and can choose the wrong order."], "caution": "Some of these results are doubtful; see the notes after them.", "values": {"surface_energy_J_per_m2": null, "work_function_eV": null}, "structure": {"cell": {"a": 5.172, "c": 3.512}, "sites": [["Ca", "1a", 0, 0, 0], ["Co", "3g", 0.5, 0, 0.5], ["Si", "2c", "1/3", "2/3", 0]], "relaxed_in": "r²SCAN", "starting_structure": "a calculated one from the Alexandria database", "slab": {"atoms": 48, "thickness_A": 14.0, "surface_cell": {"a": 5.19, "b": 8.92, "gamma": 89.2}}}, "ground_state": {"method": "r²SCAN", "program": "dft", "energy_above_hull_meV_per_atom": 86, "magnetic_order": "antiferromagnetic"}, "notes_on_the_results": {"notes": ["The slab, or the cell that it's set against, may not have kept the crystal's state of spins and orbitals. So its figures are unreliable, and none is given as a value.", "The remaining notes are on the crystal's structure and ground state.", "In its magnetic order, a distortion strains the crystal by up to 0.9%, which is averaged out in the structure that is given."], "on_the_method": {"known_error": "None applies, since it gives no value."}}, "run_times": {"this_property": ["The learned potential PET-OMat, first guess at the structure, which DFT may not use (12 atoms): 7 s on 4 vCPUs (AMD EPYC).", "The learned potential PET-OMat, screening and relaxations of candidate slabs, 3 runs (at most 96 atoms): from 1.9 min (1 face) to 5.8 min (11 faces) on 16 vCPUs, summing to 9.8 min.", "r²SCAN relaxation in a fixed cell, 6 runs (spin-polarised, cell with vacuum): from 2.0 min (36 atoms, 48 k-points, 5 steps) to 21 min (60 atoms, 25 k-points, 7 steps) on 16 vCPUs, summing to 53 min.", "r²SCAN single point, 10 runs (spin-polarised): from 62 s (12 atoms, 1,210 k-points) to 14 min (60 atoms, 49 k-points, cell with vacuum) on 16 vCPUs, summing to 48 min.", "Together these used 30 vCPU-hours.", "These runs were for 6 cuts of its faces together."]}}